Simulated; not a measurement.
{"formula": "Rb4La3CeSe8", "space_group": "R-3m", "property": "refractive index and optical absorption", "method": {"name": "r²SCAN+rVV10 by independent particles, moved to HSE06's gap, without excitons, local fields, phonons or spin–orbit coupling", "program": "dft", "known_error": "We have no test on magnets, and in our tests on 54 other crystals with direct gaps over 1.2 eV, it missed the refractive index measured below the gap by 3% on average."}, "notes": ["Spin–orbit coupling, which is left out, splits a partly filled f shell, and may change the gap and this spectrum markedly.", "The onsets share the error of HSE06's gap. We have no test on such magnets, and in our tests on 44 magnetic insulators of 3d metals HSE06 missed the measured gap by 0.7 eV on average.", "Coordinates of k are in the reciprocal axes of the conventional cell.", "The remaining notes are on the crystal's structure and ground state.", "r²SCAN leaves the 4f electron of trivalent Ce at the Fermi level, which can make an insulator a metal. A partly filled 4f shell has several states in r²SCAN, and a calculation can end in one that is up to 0.1 eV per atom above the lowest.", "r²SCAN+rVV10 can choose the wrong magnetic order, or give one to a crystal that really has none."], "caution": "Some of these results are doubtful; see the notes after them.", "values": {"refractive_index_at_long_wavelengths": 2.06, "electronic_permittivity": 4.24, "refractive_index_at_589_nm": 2.13, "refractive_index_at_589_nm_by_polarisation": {"across c": 2.16, "along c": 2.05}, "birefringence_at_long_wavelengths": 0.093, "birefringence_at_589_nm": 0.108, "abbe_number": 22, "onset_of_direct_absorption_at_1_per_μm_eV": 4.71, "onset_above_band_gap_eV": 1.73, "onset_of_direct_absorption_at_10_per_μm_eV": 4.87, "direct_absorption_at_589_nm_per_μm": 0, "efficiency_of_an_ideal_solar_cell_0.5_μm_thick_by_direct_absorption_percent": 1.1}, "structure": {"cell": {"a": 8.858, "c": 23.635}, "sites": [["Rb", "3a", 0, 0, 0], ["Rb", "9e", 0.5, 0, 0], ["La", "9d", 0.5, 0, 0.5], ["Ce", "3b", 0, 0, 0.5], ["Se", "6c", 0, 0, 0.2351], ["Se", "18h", 0.1655, 0.8345, 0.5681]], "relaxed_in": "r²SCAN+rVV10", "starting_structure": "a calculated one from the Alexandria database"}, "ground_state": {"method": "r²SCAN+rVV10", "program": "dft", "energy_above_hull_meV_per_atom": 0, "magnetic_order": "ferromagnetic", "kind_of_order_is_decided_in_this_method": false}, "notes_on_the_results": {"notes": ["Every transition is moved up by 1.93 eV, which makes the least direct gap 2.98 eV, as in HSE06. That is also its band gap. The calculated cell is nearly 4 copies of a smaller one, whose bands it folds together, so the least direct gap here may be an indirect gap of that smaller cell.", "The transition across r²SCAN+rVV10's least direct gap, at the zone-boundary point k = (0.5, 0, 0.5) in this cell's folded zone, is forbidden or nearly so: its Kane energy 2|p|²/m is under 0.01 eV. The first transition at that point whose mean Kane energy is 1 eV or more lies 2.47 eV higher.", "Direct absorption that is under 1 per μm, but can still matter in a thick piece, begins at the least direct gap of 2.98 eV.", "The polarisations' onsets lie close together: their spread, from where one reaches 1 per μm to where all do, is 0.01 eV.", "Up to 10 eV, the mean ε₂, smoothed by 0.1 eV, has peaks of 5.9 at 5.5 eV, 6.2 at 6.1 eV and 7.6 at 8.2 eV.", "Sunlight (AM1.5G) offers 2.0 mA/cm² above the band gap of 2.98 eV, of which a film 500 nm thick on a mirror, with no reflection at its front, absorbs 0.5. With only the radiative loss of a perfect absorber with that gap, a film's efficiency would be 1.1%. That is as uncertain as the absorption near the edge.", "The shift exceeds the gap that it corrects, so the strength of the absorption near the edge is uncertain. Where that absorption is strong, the index is uncertain too, even at long wavelengths. In a magnet one shift for all transitions is crude, and those within an ion's own shell, which colour many such crystals, are missing. r²SCAN+rVV10 misplaces the f levels of La and Ce, so the transitions from or to them are unreliable.", "The remaining notes are on the crystal's structure and ground state.", "The magnetic order is undecided, since the lowest states are too close to rank with confidence. The spins lie 8.9 Å or more apart and hardly couple, so they would be paramagnetic at all but the lowest temperatures.", "Beside the open 4f shell of trivalent Ce, the gap in r²SCAN+rVV10 usually opens at the 4f levels, and one of this size was typically a third of HSE06's in our tests."]}, "run_times": {"this_property": ["HSE06 single point with band energies (16 atoms, 16 k-points, bands at 2 k-points, spin-polarised): 3.6 min on 16 vCPUs (AMD EPYC).", "r²SCAN+rVV10 single point with independent-particle optics, 2 runs (16 atoms, 128 k-points, spin-polarised): 1.8 min (1 k-point for the optics, 75 empty bands) and 21 min (140 empty bands, k·p interpolation between the k-points) on 16 vCPUs (Intel Xeon).", "Together these used 7.1 vCPU-hours."]}}